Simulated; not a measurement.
{"formula": "Ag7PbP3S12", "space_group": "P2_1/c", "property": "relaxed structure and ground state", "method": {"name": "r²SCAN+D4", "program": "dft", "in_general": "The crystal is relaxed with density functional theory in a plane-wave PAW code, using r²SCAN+D4, with spin. That is r²SCAN, a meta-GGA functional, with the D4 correction for dispersion forces. DFT starts from a learned potential's guess (PET-MAD or PET-OMat) where that lies near the starting structure, and from the starting structure too where the guess goes far. A few collinear magnetic orders are tried wherever a moment survives, and the relaxation keeps the starting symmetry unless such an order lowers it. All this is at 0 K, for perfectly ordered crystals, without zero-point energy, spin–orbit coupling or a Hubbard U. D4 adds an attraction between pairs of atoms, whose strength goes by their elements, their numbers of neighbours and their estimated charges, and a term for triples. For many elements the pairs' strength can change abruptly with the number of neighbours, which put steps of up to 40 meV per atom in the energies of their measured crystals as we scaled the cells. Such steps turned up with Be, Na, Mg, K, Ca, Cr, Mn, Fe, Co, Ni, Rb, Sr, Tc, Ru, Pd, In, Sn, Cs, Ba, Eu, Re, Os, Tl and Pb, though seldom with some of them. Smaller ones, of up to about 7 meV per atom, also turned up with some of the other elements, most often Mo and W.", "caveats": ["Spin–orbit coupling, which is left out, may narrow this gap. In our tests on 186 insulators with lead, pooled over methods from PBE and r²SCAN to hybrids and G₀W₀, it took 0.3 eV off the gap in the median, and up to 1.4."]}, "notes": ["The dispersion term of r²SCAN+D4 can change abruptly with an atom's number of neighbours. As we scaled measured crystals' cells, this put steps of up to 13 meV per atom in the energies of some with Pb. We didn't check this crystal or its elements' references for such a step. One could make its cell and energy wrong."], "structure": {"cell": {"a": 10.783, "b": 9.854, "c": 21.184, "beta": 118.73}, "sites": [["Ag", "4e", 0.0191, 0.1079, 0.427], ["Ag", "4e", 0.0374, 0.6084, 0.5666], ["Ag", "4e", 0.3288, 0.1145, 0.2448], ["Ag", "4e", 0.3319, 0.712, 0.0823], ["Ag", "4e", 0.3549, 0.6401, 0.9166], ["Ag", "4e", 0.3783, 0.5138, 0.5291], ["Ag", "4e", 0.3859, 0.1002, 0.7563], ["Pb", "4e", 0.0652, 0.5394, 0.2816], ["P", "4e", 0.0251, 0.7453, 0.4164], ["P", "4e", 0.3132, 0.745, 0.7309], ["P", "4e", 0.3359, 0.2482, 0.4064], ["S", "4e", 0.0894, 0.2449, 0.6937], ["S", "4e", 0.1134, 0.2468, 0.0444], ["S", "4e", 0.1214, 0.2355, 0.3534], ["S", "4e", 0.138, 0.5638, 0.4339], ["S", "4e", 0.1734, 0.603, 0.9596], ["S", "4e", 0.1975, 0.7073, 0.7827], ["S", "4e", 0.2414, 0.583, 0.1675], ["S", "4e", 0.286, 0.5871, 0.6602], ["S", "4e", 0.3832, 0.0674, 0.8732], ["S", "4e", 0.4083, 0.2472, 0.0146], ["S", "4e", 0.4297, 0.0927, 0.3794], ["S", "4e", 0.4802, 0.2428, 0.194]], "relaxed_in": "r²SCAN+D4", "starting_structure": "a measured one from the Crystallography Open Database", "before_relaxation": {"space_group": "P2_1/c", "cell": {"a": 10.74, "b": 9.899, "c": 21.078, "beta": 118.68}, "sites": [["Ag", "4e", 0.0198, 0.1054, 0.4298], ["Ag", "4e", 0.0321, 0.6089, 0.5712], ["Ag", "4e", 0.3215, 0.1099, 0.2414], ["Ag", "4e", 0.3365, 0.6953, 0.0858], ["Ag", "4e", 0.3581, 0.6426, 0.9187], ["Ag", "4e", 0.3824, 0.5097, 0.5307], ["Ag", "4e", 0.3886, 0.1053, 0.7566], ["Pb", "4e", 0.0662, 0.5434, 0.2809], ["P", "4e", 0.0272, 0.7434, 0.417], ["P", "4e", 0.3133, 0.7493, 0.732], ["P", "4e", 0.3305, 0.2486, 0.4052], ["S", "4e", 0.0863, 0.2434, 0.6935], ["S", "4e", 0.1126, 0.2418, 0.0444], ["S", "4e", 0.115, 0.2376, 0.3516], ["S", "4e", 0.1424, 0.567, 0.4332], ["S", "4e", 0.173, 0.6031, 0.9599], ["S", "4e", 0.1973, 0.7095, 0.7837], ["S", "4e", 0.2389, 0.5788, 0.1696], ["S", "4e", 0.286, 0.5947, 0.66], ["S", "4e", 0.3788, 0.0693, 0.8726], ["S", "4e", 0.4021, 0.2494, 0.0137], ["S", "4e", 0.4211, 0.092, 0.3771], ["S", "4e", 0.4795, 0.2376, 0.1927]]}}, "values": {"volume_Å3_per_atom": 21.45, "density_g_per_cm3": 4.85, "formation_energy_eV_per_atom": -0.312, "band_gap_eV": 1.98, "least_direct_gap_eV": 1.98, "magnetic_order": "none"}, "measured": ["The calculation began from the structure of COD 4344998 (Fan et al., Inorganic Chemistry, 2017, doi:10.1021/acs.inorgchem.6b02667)."], "notes_on_the_results": {"notes": ["Relaxed Ag₇PbP₃S₁₂: space group P2_1/c, 92 atoms in the primitive cell, 21.45 Å³ per atom, 4.85 g/cm³", "Neighbours: Ag1 and Ag3 have 4 S at 2.53 to 2.67 Å and 1 Ag at 2.86 to 2.88 Å [AgS₄, with angles of 91 to 125°]. Ag2 has 4 S (3 at 2.46 to 2.54 and 1 at 3.31 Å) and 1 Ag at 2.88 Å [AgS₄, with angles of 75 to 140°; 1 more S at 3.49 Å]. Ag4 has 4 S at 2.56 to 2.77 Å and 1 Ag at 3.06 Å [AgS₄, with angles of 74 to 133°]. Ag5 has 4 S at 2.51 to 2.67 Å [AgS₄, with angles of 92 to 127°]. Ag6 has 3 S (1 at 2.45, 1 at 2.46 and 1 at 2.63 Å) and 1 Ag at 3.06 Å [AgS₃, flat, with angles of 100, 104 and 156°]. Ag7 has 5 S (3 at 2.51 to 2.54 and 2 at 3.11 to 3.15 Å) and 1 Ag at 2.86 Å [1 more S at 3.63 Å]. Pb has 8 S at 2.87 to 3.48 Å [1 more S at 3.75 Å]. P1, P2 and P3 have 4 S at 2.03 to 2.10 Å. S1 has 1 P at 2.05 Å, 2 Ag at 2.66 and 3.15 Å and 2 Pb at 2.90 and 3.44 Å. S2, S10 and S12 have 1 P at 2.03 to 2.04 Å and 2 Ag at 2.51 to 2.67 Å. S3 has 1 P at 2.03 Å, 2 Ag at 2.62 and 3.31 Å and 2 Pb at 3.23 and 3.28 Å. S4 and S9 have 1 P at 2.09 to 2.10 Å, 2 Ag at 2.45 to 2.54 Å and 1 Pb at 2.94 to 3.20 Å. S5, S7 and S11 have 1 P at 2.06 to 2.07 Å and 3 Ag at 2.53 to 2.74 Å. S6 has 1 P at 2.05 Å, 1 Ag at 2.60 Å and 1 Pb at 2.87 Å. S8 has 1 P at 2.08 Å and 4 Ag (3 at 2.46 to 2.77 and 1 at 3.11 Å). The shortest Ag–P distance is 3.28 Å, Pb–P 3.69 Å and Ag–Pb 3.99 Å.", "DFT ends in this structure both from the starting structure and from a learned potential's guess.", "Formation energy: −0.312 eV per atom, from fcc Ag (space group Fm-3m), fcc Pb (space group Fm-3m), black P (space group Cmce; measured enthalpies usually start from red P or else from white P, which lies higher) and orthorhombic S₈ (space group Fddd).", "Magnetism: no moments survive from a start with parallel spins.", "Band gap (r²SCAN+D4): 1.98 eV, direct, at the zone-boundary point k = (0.5, 0, 0). The valence bands are as high at Γ, to within 0.01 eV. Spin–orbit coupling, which is left out, may narrow this gap. In our tests on 186 insulators with lead, pooled over methods from PBE and r²SCAN to hybrids and G₀W₀, it took 0.3 eV off the gap in the median, and up to 1.4. Here k is in the reciprocal axes of the conventional cell."]}, "run_times": {"this_calculation": ["The learned potential PET-MAD, first guess at the structure, which DFT may not use (92 atoms): 18 s on 4 vCPUs (Intel Xeon).", "r²SCAN+D4 single point, 3 runs (92 atoms): from 45 s to 80 s (both of those: 8 k-points, spin-polarised) on 16 vCPUs (AMD EPYC), summing to 2.8 min.", "r²SCAN+D4 relaxation, 2 runs (92 atoms, 7 steps): 37 s (4 k-points) and 2.0 min (8 k-points) on 16 vCPUs (AMD EPYC).", "r²SCAN+D4 single point with band energies, 2 runs (92 atoms, 8 k-points): 85 s (bands at 39 k-points) and 1.8 min (bands at 23 k-points) on 16 vCPUs (AMD EPYC).", "Together these used 2.4 vCPU-hours."]}}